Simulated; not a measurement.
{"formula": "Fe(TeO3)F", "space_group": "P2_1/c", "property": "band gap", "method": {"name": "HSE06, without phonons or spin–orbit coupling, but for the values that name the coupling", "program": "dft", "known_error": "In our tests on 44 magnetic insulators of 3d metals, HSE06 missed the measured gap, mostly an edge of absorption, by 0.7 eV on average, and was usually too wide."}, "notes": ["HSE06's band edges were sought on its k-mesh, at points where the ground state's bands lie at or near their edges, and where its own levels pointed to a narrower gap. So a place that symmetry doesn't fix is usually taken from those bands, and is only rough.", "Excitations within a partly filled d shell can absorb light far below this gap.", "That is with the moments along c, and is only an estimate, since a magnet's band edges may be other states in the two methods.", "Coordinates of k are in the reciprocal axes of the conventional cell.", "The remaining notes are on the crystal's structure and ground state.", "r²SCAN+U can choose the wrong magnetic order, or give one to a crystal that really has none."], "structure": {"cell": {"a": 5.114, "b": 5.103, "c": 12.835, "beta": 105.42}, "sites": [["Fe", "4e", 0.1102, 0.2458, 0.072], ["Te", "4e", 0.3219, 0.1921, 0.832], ["O", "4e", 0.0762, 0.0787, 0.7031], ["O", "4e", 0.1221, 0.0651, 0.929], ["O", "4e", 0.4565, 0.11, 0.1569], ["F", "4e", 0.2372, 0.5627, 0.0099]], "relaxed_in": "r²SCAN+U (U = 2.5 eV on Fe)", "starting_structure": "a measured one from the Crystallography Open Database"}, "values": {"band_gap_eV": 3.63, "gap_type": "indirect", "valence_top_at": "zone-boundary point k = (0, 0.5, 0)", "conduction_bottom_at": "near k = (0.5, 0.1, −0.06)", "least_direct_gap_eV": 3.71, "least_direct_gap_at": "zone-boundary point k = (0, 0.5, 0)", "band_gap_with_spin_orbit_eV": 3.61, "sizes_of_the_largest_moments_within_atomic_spheres_μB": {"Fe": 4.03, "O": 0.11}}, "ground_state": {"method": "r²SCAN+U", "program": "dft", "energy_above_hull_meV_per_atom": 0, "band_gap_eV": 2.67, "band_gap_with_spin_orbit_eV": 2.66, "magnetic_order": "antiferromagnetic"}, "notes_on_the_results": {"notes": ["The gap with spin–orbit coupling is HSE06's, less the 0.02 eV that the coupling takes from the gap in r²SCAN+U on this structure."]}, "run_times": {"this_property": ["HSE06 single point with band energies (24 atoms, 24 k-points, bands at 2 k-points, spin-polarised): 88 s on 16 vCPUs (AMD EPYC)."]}}